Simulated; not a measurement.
{"formula": "CuHgPtO4", "space_group": "Imma", "property": "magnetic ground state among collinear orders", "method": {"name": "r²SCAN", "program": "dft", "known_error": "On insulators without a U in our tests, it told rightly whether a magnet has a net moment or is an antiferromagnet in 124 of 135, missed measured ordered moments by 0.4 μB on average, and gave an order to 9 of 22 that really have none. Its competing phases and elements may have used any of our builds. Put on one zero, their energies agreed within 0.13 meV per atom in nine of ten, but about one magnetic run in fifty ended in another state."}, "notes": ["The moments are spins alone, and a site's is that within a sphere whose radius is about 0.4 of its atom's shortest bond.", "A label such as O1 counts that element's sites, in the structure's order.", "The values with spin–orbit coupling rest on a further run, with no atom moved and the spins started along c. All the others leave it out.", "r²SCAN binds monovalent Cu in oxides too weakly against divalent Cu and the metal, by about 0.1 eV for each Cu atom in our test against measurement. So it makes Cu₂O unstable against CuO and Cu, though the real one is stable."], "caution": "Some of these results are doubtful; see the notes after them.", "values": {"magnetic_order": "antiferromagnetic", "kind_of_order_is_decided_in_this_method": true, "net_moment_μB_per_formula_unit": 0.0, "site_moments_μB": {"Cu": [0.62, -0.62], "O1": [0.14, -0.14, 0.0]}, "with_spin_orbit": {"sizes_of_spin_moments_μB": {"Cu": 0.62}}, "without_it_on_the_same_k_points": {"sizes_of_spin_moments_μB": {"Cu": 0.62}}, "list_of_orders": [{"order": "the ground state's order (spins opposed in half of the Cu–Cu pairs at 2.85 Å, half at 5.82 Å and all at 6.26 Å)", "energy_meV_per_magnetic_atom": -10.1}, {"order": "spins opposed in half of the Cu–Cu pairs at 2.85 Å, half at 5.82 Å and none at 6.26 Å", "energy_meV_per_magnetic_atom": -6.6}, {"order": "spins opposed in none of the Cu–Cu pairs at 2.85 Å, half at 5.82 Å and all at 6.26 Å", "energy_meV_per_magnetic_atom": -3.9}, {"order": "parallel spins", "energy_meV_per_magnetic_atom": 0}, {"order": "spins opposed in all of the Cu–Cu pairs at 2.85 Å, half at 5.82 Å and all at 6.26 Å", "energy_meV_per_magnetic_atom": 1.4}]}, "structure": {"cell": {"a": 5.716, "b": 6.264, "c": 9.787}, "sites": [["Cu", "4c", 0.25, 0.25, 0.25], ["Hg", "4e", 0, 0.25, 0.667], ["Pt", "4a", 0, 0, 0], ["O", "8h", 0, 0.0452, 0.2042], ["O", "8i", 0.2241, 0.25, 0.9967]], "relaxed_in": "r²SCAN", "starting_structure": "a calculated one from the Alexandria database"}, "ground_state": {"method": "r²SCAN", "program": "dft", "energy_above_hull_meV_per_atom": 4}, "notes_on_the_results": {"notes": ["By their coarse meshes of k-points, the list's energies can be several meV off.", "Spins are opposed in half of the Cu–Cu pairs at 2.86 Å. The spins form (110) layers 2.1 Å apart, two up and two down.", "This is the lowest state found from nine collinear starts. The list's distances and energies, per Cu, are from rougher runs with fewer k-points, on the structure relaxed from parallel spins. With the two compared states relaxed and with the full k-points, this state lies 11.0 meV per Cu below parallel spins. The list leaves out further states, from +1.5 up.", "Without a U, the gap in r²SCAN of a compound with moments on an open d shell can be several times too narrow."]}}